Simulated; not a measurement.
{"formula": "Ga2Sn2Bi", "space_group": "P4/mbm", "property": "Mössbauer parameters", "of": {"nucleus": "119Sn"}, "method": {"name": "r²SCAN+rVV10", "program": "dft", "known_error": "In our tests its isomer shifts missed 27 measured ones by 0.12 mm/s on average, and its splittings were typically a quarter off, and too large for tin(II)."}, "notes": ["The parameters are for atoms at rest. Velocities are for the γ ray of 23.87 keV. The splitting has the sign of eQVzz, for the excited level's tabulated quadrupole moment Q of −132 mb (Stone, IAEA, INDC(NDS)-0833, 2021).", "The isomer shift is against CaSnO₃ or SnO₂, from the density at the nucleus by a straight line that is fitted to the measured shifts of 27 sites. How well it ranks similar crystals hasn't been tested.", "Spin–orbit coupling is left out, which can move the gradients at and beside Sn and Bi. In our tests it moved some heavy elements' by next to nothing, and Bi's in Bi₂Se₃ by over half."], "values": {"sites": {"Sn": {"isomer_shift_mm_per_s": 2.55, "quadrupole_splitting_mm_per_s": -0.44, "Vzz_1e21_V_per_m2": 5.33, "asymmetry": 0.09, "Vzz_axis": "along c (towards a neighbouring Sn)"}}}, "structure": {"cell": {"a": 8.646, "c": 3.286}, "sites": [["Ga", "4g", 0.1353, 0.6353, 0], ["Sn", "4h", 0.3413, 0.8413, 0.5], ["Bi", "2b", 0, 0, 0.5]], "relaxed_in": "r²SCAN+rVV10", "starting_structure": "a calculated one from the Alexandria database"}, "ground_state": {"method": "r²SCAN+rVV10", "program": "dft", "energy_above_hull_meV_per_atom": 160, "magnetic_order": "none"}, "notes_on_the_results": {"notes": ["By Löwdin's projections, Sn's valence shell holds 1.48 s and 2.36 p electrons, of which the p orbital along the axis of Vzz holds 0.74 electrons, and the two across it 0.81 each on average. These counts move charge from anions to cations, so they compare only between sites with like neighbours, and to about 0.03 electron. In our tests an imbalance of under 0.2 electron followed the gradient poorly. In a few test crystals an s electron was worth about +3.6 mm/s of shift, and a p electron −0.4."]}, "run_times": {"this_property": ["r²SCAN+rVV10 single point with electric field gradients, 2 runs (10 atoms): 12 s (792 k-points) and 17 s (1,568 k-points) on 16 vCPUs (AMD EPYC).", "r²SCAN+rVV10 single point (10 atoms, 352 k-points): 30 s on 4 vCPUs (AMD EPYC).", "Together these used 9.7 vCPU-minutes."]}}